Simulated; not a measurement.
{"formula": "Ni2F5", "space_group": "C2/m", "property": "Bader charges", "method": {"name": "r²SCAN+U (U = 2.4 eV on Ni), with Bader's analysis of the density", "program": "our DFT code", "known_error": "In our tests on over 100 crystals, our DFT code's and VASP's mean charges of an element differed by 0.01 e in the median, and by about 0.3 e at most, in perchlorates, where our DFT code's match a calculation with all the electrons."}, "notes": ["Sites are numbered by element in the order of the structure's list, and are given only where an element's atoms differ by 0.05 e or more.", "A Bader charge is not an oxidation state: in a salt it's usually smaller, and in an alloy it also counts how the atoms share the space.", "Our own script averages the atoms' charges, and gives any maximum of the density on a bond between two like atoms of a non-metal or metalloid to those atoms.", "Electrons between the atoms, as in an electride, count as an atom's unless the density has a maximum there.", "The remaining notes are on the crystal's structure and ground state.", "r²SCAN+U can choose the wrong magnetic order, or give one to a crystal that really has none."], "caution": "The crystal's structure or ground state is in some doubt; see the notes after the results.", "structure": {"cell": {"a": 9.138, "b": 3.576, "c": 6.198, "beta": 128.13}, "sites": [["Ni", "2a", 0, 0, 0], ["Ni", "2d", 0, 0.5, 0.5], ["F", "2b", 0, 0.5, 0], ["F", "4i", 0.0449, 0, 0.3536], ["F", "4i", 0.2492, 0, 0.1755]], "relaxed_in": "r²SCAN+U (U = 2.4 eV on Ni)", "starting_structure": "a calculated one from the Open Quantum Materials Database"}, "values": {"mean_charges_e": {"Ni": 1.67, "F": -0.67}, "charges_of_unlike_sites_e": {"Ni1": 1.76, "Ni2": 1.57, "F1": -0.65, "F2": -0.7, "F3": -0.64}, "mean_basin_volumes_Å3": {"Ni": 8.3, "F": 12.6}}, "ground_state": {"method": "r²SCAN+U", "program": "our DFT code", "energy_above_hull_meV_per_atom": 99, "magnetic_order": "ferromagnetic", "kind_of_order_is_decided_in_this_method": false}, "notes_on_the_results": {"notes": ["The remaining notes are on the crystal's structure and ground state.", "The crystal's relaxation began in space group P-1 with 7 atoms in the primitive cell, and ended within 0.03 Å of the higher symmetry of space group C2/m.", "The magnetic order is undecided, since the lowest states are too close to rank with confidence.", "The crystal comes out as a metal with its U, which suits insulators: a U favours moments, and an order of charges or orbitals that would open a gap can be missed."]}, "run_times": {"this_property": ["Our DFT code, r²SCAN+U single point with Bader charges (7 atoms, 1,152 k-points, spin-polarised): 61 s on 16 vCPUs (AMD EPYC)."]}}